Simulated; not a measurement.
{"formula": "Ag3InGa2", "space_group": "Pmmn", "property": "relaxed structure and formation energy", "method": {"name": "r²SCAN", "program": "dft", "known_error": "On alloys and other crystals with few anions or none in our tests, it missed measured formation enthalpies by 0.05 eV per atom and volumes by 1.5% on average. Its competing phases and elements may have used any of our builds. Put on one zero, their energies agreed within 0.13 meV per atom in nine of ten, but about one magnetic run in fifty ended in another state."}, "notes": ["A learned potential took the relaxation's first steps, and DFT finished it. No distortion of lower symmetry was looked for, except any that an order of spins or orbitals brings, so the crystal may be unstable against one.", "The hull is built from a list of measured and predicted phases of these elements, in the same method. Most of those were relaxed by a learned potential and then loosely by DFT, which in a few left the potential's cell as it was.", "In our tests the cohesive energies of 22 transition metals missed by 0.4 eV per atom on average, and a compound carries its elements' errors in proportion.", "The states at the Fermi level are averaged over about 0.1 eV.", "A label such as Ag1 counts that element's sites, in the structure's order.", "The formation energy is relative to fcc Ag, tetragonal In and α-Ga.", "Our list of phases has no other structure of this formula, so none was compared."], "values": {"formation_energy_eV_per_atom": 0.025, "energy_above_hull_meV_per_atom": 62, "cohesive_energy_eV_per_atom": 2.76, "band_gap_eV": 0.0, "states_at_fermi_level_per_eV_per_atom": 0.31, "unenhanced_sommerfeld_coefficient_mJ_per_K2_per_mol_of_atoms": 0.73, "density_g_per_cm3": 8.77, "volume_Å3_per_atom": 18.24, "magnetic_order": "none", "dimensions_of_bonding": 3, "is_polar": false, "nearest_neighbours_Å": {"Ag–Ga": 2.74, "Ag–In": 2.78}, "neighbours": {"Ag1": "2 In at 2.78 and 2.80 Å, 4 Ga at 2.92 Å and 6 Ag (4 at 2.99 and 2 at 3.27 Å) [cuboctahedron]", "Ag2": "4 Ga (1 at 2.74, 2 at 2.83 and 1 at 2.84 Å), 6 Ag at 2.89 to 3.40 Å and 2 In at 2.93 Å [cuboctahedron]", "In": "6 Ag (1 at 2.78, 1 at 2.80 and 4 at 2.93 Å) and 6 Ga (4 at 3.02 and 2 at 3.25 Å) [cuboctahedron]", "Ga": "6 Ag at 2.74 to 2.92 Å, 2 Ga at 2.92 Å and 3 In (2 at 3.02 and 1 at 3.25 Å)"}, "shortest_distances_of_other_pairs_Å": {"In–In": 3.95}, "lowest_mixture_of_other_formulas": [{"formula": "Ag3In", "space_group": "Pmmn", "share_of_atoms": 0.667, "formation_energy_eV_per_atom": -0.054, "structure_is_by_analogy": true}, {"formula": "Ga", "share_of_atoms": 0.333}], "energy_above_that_mixture_meV_per_atom": 62}, "structure": {"origin_choice": 2, "cell": {"a": 3.948, "b": 9.939, "c": 5.579}, "sites": [["Ag", "2a", 0.25, 0.25, 0.1341], ["Ag", "4e", 0.25, 0.5788, 0.127], ["In", "2a", 0.25, 0.25, 0.6324], ["Ga", "4e", 0.25, 0.5768, 0.6362]], "relaxed_in": "r²SCAN", "before_relaxation": {"source": "a calculated one from the Alexandria database", "space_group": "Pmmn", "origin_choice": 2, "cell": {"a": 4.102, "b": 9.398, "c": 5.868}, "sites": [["Ag", "2a", 0.25, 0.25, 0.1343], ["Ag", "4e", 0.25, 0.5807, 0.1254], ["In", "2a", 0.25, 0.25, 0.6319], ["Ga", "4e", 0.25, 0.5788, 0.6433]]}}, "notes_on_the_results": {"notes": ["No lower state came from starting with parallel spins."]}, "run_times": {"relaxation_and_ground_state": ["The learned potential PET-MAD, first guess at the structure, which DFT may not use (12 atoms): 10 s on 4 vCPUs (Intel Xeon).", "r²SCAN single point, 5 runs (12 atoms): from 12 s (140 k-points, light settings) to 33 s (392 k-points) on 4 vCPUs (Intel Xeon), summing to 1.9 min.", "r²SCAN relaxation, 2 runs (12 atoms): 18 s (168 k-points, 10 steps) and 33 s (392 k-points, 5 steps) on 16 vCPUs.", "r²SCAN single point with band energies (12 atoms, 210 k-points, bands at 202 k-points): 14 s on 16 vCPUs (AMD EPYC).", "Together these used 25 vCPU-minutes."]}}